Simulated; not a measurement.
{"formula": "Fr3GeF7", "space_group": "P4/mbm", "property": "electric field gradients and quadrupole couplings", "method": {"name": "r²SCAN", "program": "dft", "known_error": "In our tests on 74 crystals, 83 quadrupole couplings of various elements lay typically 10% from the measured ones, and within 25% four times in five, though small ones can be far off."}, "notes": ["The gradients are for atoms at rest. Vzz is the tensor's principal value of largest size. A coupling is the size of eQVzz/h, for the isotope's tabulated quadrupole moment Q (Stone, IAEA, INDC(NDS)-0833, 2021). A site's number counts its element's sites in the structure's order.", "We haven't compared a gradient at Fr1 and Fr2 with measurement, so the known error doesn't cover it.", "The values leave out spin–orbit coupling.", "The remaining notes are on the crystal's structure and ground state.", "Nearly all the compounds of Fr from which the hull is built are copies of like elements' compounds, so a missing competing phase is likelier than usual.", "The gap of a halide in r²SCAN is typically 25 to 35% too narrow, by our tests."], "caution": "Some of these results are doubtful; see the notes after them.", "structure": {"cell": {"a": 8.51, "c": 6.407}, "sites": [["Fr", "2a", 0, 0, 0], ["Fr", "4h", 0.1931, 0.6931, 0.5], ["Ge", "2d", 0, 0.5, 0], ["F", "2b", 0, 0, 0.5], ["F", "4g", 0.1499, 0.6499, 0], ["F", "8k", 0.3942, 0.8942, 0.2005]], "relaxed_in": "r²SCAN", "starting_structure": "a guess, made by putting other elements into another crystal's structure, with its cell estimated from like compounds, by learned potentials and a fit to DFT's volumes"}, "values": {"sites": {"Fr1": {"Vzz_1e21_V_per_m2": -3.62, "asymmetry": 0.0}, "Fr2": {"Vzz_1e21_V_per_m2": 6.7, "asymmetry": 0.73}, "Ge": {"Vzz_1e21_V_per_m2": -0.52, "asymmetry": 0.91, "Vzz_axis": "at right angles to c (towards a neighbouring F)", "isotope": "73Ge", "quadrupole_coupling_size_MHz": 2.44, "highest_NQR_line_MHz": 0.379}, "F1": {"Vzz_1e21_V_per_m2": 0.54, "asymmetry": 0.0}, "F2": {"Vzz_1e21_V_per_m2": 12.8, "asymmetry": 0.0}, "F3": {"Vzz_1e21_V_per_m2": 13.0, "asymmetry": 0.04}}}, "ground_state": {"method": "r²SCAN", "program": "dft", "energy_above_hull_meV_per_atom": 0, "magnetic_order": "none"}, "notes_on_the_results": {"notes": ["By Löwdin's projections, Ge's p orbital along the axis of Vzz holds 0.48 electrons, and the two across it 0.47 each on average. These counts move charge from anions to cations, so they compare only between sites with like neighbours, and to about 0.03 electron. In our tests an imbalance of under 0.2 electron followed the gradient poorly.", "Where the asymmetry is near 1, Vzz's sign and axis say little."]}, "run_times": {"this_property": ["r²SCAN single point with electric field gradients (22 atoms, 72 k-points): 51 s on 4 vCPUs (Intel Xeon).", "r²SCAN single point (22 atoms, 72 k-points): 72 s on 4 vCPUs (Intel Xeon).", "Together these used 8.2 vCPU-minutes."]}}